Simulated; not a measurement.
{"formula": "KThP3O10", "space_group": "P2_12_12_1", "property": "Bader charges", "method": {"name": "r²SCAN, with Bader's analysis of the density", "program": "our DFT code", "known_error": "In our tests on over 100 crystals, our DFT code's and VASP's mean charges of an element differed by 0.01 e in the median, and by about 0.3 e at most, in perchlorates, where our DFT code's match a calculation with all the electrons."}, "notes": ["Sites are numbered by element in the order of the structure's list, and are given only where an element's atoms differ by 0.05 e or more.", "A Bader charge is not an oxidation state: in a salt it's usually smaller, and in an alloy it also counts how the atoms share the space.", "Our own script averages the atoms' charges, and gives any maximum of the density on a bond between two like atoms of a non-metal or metalloid to those atoms.", "The values leave out spin–orbit coupling.", "The remaining notes are on the crystal's structure and ground state.", "The gap in r²SCAN is typically 20 to 30% too narrow, by our tests.", "With spin–orbit coupling a gap in r²SCAN is usually too narrow, so it needn't be nearer the real one than the gap without."], "caution": "The crystal's structure or ground state is in some doubt; see the notes after the results.", "values": {"mean_charges_e": {"K": 0.91, "Th": 3.01, "P": 3.88, "O": -1.56}, "charges_of_unlike_sites_e": {"O1": -1.54, "O2": -1.54, "O3": -1.55, "O4": -1.54, "O5": -1.55, "O6": -1.6, "O7": -1.62, "O8": -1.55, "O9": -1.54, "O10": -1.53}, "mean_basin_volumes_Å3": {"K": 21.4, "Th": 17.0, "P": 2.9, "O": 16.5}}, "structure": {"cell": {"a": 8.25, "b": 10.064, "c": 10.21}, "sites": [["K", "4a", 0.1576, 0.0142, 0.0806], ["Th", "4a", 0.1119, 0.4973, 0.0982], ["P", "4a", 0.0239, 0.6214, 0.759], ["P", "4a", 0.2003, 0.2675, 0.3738], ["P", "4a", 0.2284, 0.7487, 0.3663], ["O", "4a", 0.0113, 0.5336, 0.8775], ["O", "4a", 0.0927, 0.5583, 0.638], ["O", "4a", 0.1022, 0.3667, 0.295], ["O", "4a", 0.1222, 0.8631, 0.408], ["O", "4a", 0.1314, 0.1287, 0.3759], ["O", "4a", 0.1289, 0.7501, 0.795], ["O", "4a", 0.1492, 0.1807, 0.7618], ["O", "4a", 0.1468, 0.6403, 0.2889], ["O", "4a", 0.1714, 0.2995, 0.9809], ["O", "4a", 0.2448, 0.3192, 0.5087]], "relaxed_in": "r²SCAN", "starting_structure": "a calculated one from the Materials Project"}, "ground_state": {"method": "r²SCAN", "program": "our DFT code", "energy_above_hull_meV_per_atom": 0, "magnetic_order": "none"}, "notes_on_the_results": {"notes": ["The remaining notes are on the crystal's structure and ground state.", "The ground state's band edges weren't searched for again with spin–orbit coupling, so its gap with that may be too wide."]}, "run_times": {"this_property": ["Our DFT code, r²SCAN single point with Bader charges (60 atoms, 54 k-points): 73 s on 16 vCPUs (AMD EPYC)."]}}